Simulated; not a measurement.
{"material": "amorphous Si₆₁La₃₄Al₅ oxynitride with 19% N", "nominal_atomic_percent": {"Al": 1.89, "La": 12.84, "N": 11.83, "O": 50.42, "Si": 23.03}, "how_its_cells_were_made": "The learned potential PET-MAD-S 1.6 cooled 6 melts of about 99 atoms (starting temperature 3700 to 4400 K) at 81 to 97 K/ps, with its pressure corrected to DFT's, to 45% of their starting temperature, and then to 300 K in a few ps. VASP, in r²SCAN+rVV10 without spin, then relaxed each glass's atoms and volume at 0 K. Springs kept the hot anions from pairing. So fast a quench leaves more disorder than a real glass has, and the composition may really crystallise or unmix.", "cell": "Number 1 of 6. One cell's values scatter about the glass's.", "atoms_in_the_cell": {"Al": 2, "La": 12, "N": 12, "O": 49, "Si": 23}, "structure": {"method": "A learned potential's quench, last relaxed in r²SCAN+rVV10 by our DFT code.", "cubic_cell_side_angstrom": 10.92, "positions_angstrom": {"Al": [[7.09, 4.56, 10.52], [9.88, 5.44, 10.77]], "La": [[3.52, 3.49, 9.72], [10.63, 2.73, 4.34], [10.63, 4.41, 7.62], [8.53, 0.69, 7.25], [2.76, 6.22, 6.92], [4.69, 0.32, 8.14], [5.45, 10.56, 1.42], [10.48, 8.58, 6.1], [6.05, 3.3, 5.32], [6.36, 8.06, 5.48], [1.67, 10.77, 0.13], [9.77, 2.29, 0.12]], "N": [[4.38, 7.96, 1.24], [8.7, 9.23, 0.1], [8.84, 6.71, 9.91], [6.1, 1.04, 6.28], [0.52, 6.33, 0.27], [8.92, 7.19, 4.71], [7.66, 0.77, 0.75], [8.49, 4.55, 0.72], [6.68, 7.72, 3.1], [4.38, 9.87, 5.79], [9.16, 8.88, 8.14], [7.46, 2.82, 9.76]], "O": [[3.58, 8.45, 3.7], [0.3, 8.86, 9.93], [8.27, 9.79, 5.48], [8.06, 5.3, 3.24], [3.9, 3.23, 2.23], [2.7, 4.68, 0.68], [2.07, 0.81, 8.58], [1.0, 4.26, 2.24], [5.13, 5.64, 2.43], [4.0, 9.85, 10.32], [5.22, 1.35, 10.63], [4.29, 1.27, 4.23], [10.37, 0.25, 1.21], [5.18, 7.65, 9.53], [3.39, 0.32, 1.98], [0.32, 10.66, 6.67], [9.15, 6.34, 7.16], [9.47, 4.45, 5.43], [1.9, 9.03, 1.56], [6.88, 0.3, 8.98], [2.59, 7.65, 10.01], [1.9, 2.11, 3.15], [8.69, 1.24, 4.69], [2.01, 8.32, 5.81], [2.23, 6.59, 2.46], [4.15, 5.52, 8.68], [6.94, 7.36, 7.93], [6.6, 5.06, 8.83], [10.71, 2.09, 7.33], [9.06, 7.23, 1.8], [5.22, 2.86, 8.12], [2.09, 1.75, 6.16], [1.85, 2.26, 0.51], [6.77, 6.95, 0.58], [7.71, 3.18, 7.1], [9.92, 0.24, 9.44], [8.58, 10.14, 2.8], [6.54, 3.41, 2.52], [1.24, 4.22, 5.55], [3.84, 3.92, 5.75], [0.81, 6.69, 8.39], [2.18, 3.83, 7.81], [10.48, 4.09, 9.82], [6.37, 10.71, 3.9], [2.18, 10.58, 4.28], [4.84, 6.99, 6.89], [9.22, 2.92, 2.58], [6.96, 5.55, 5.71], [5.48, 4.27, 0.27]], "Si": [[1.06, 1.03, 7.3], [8.86, 10.55, 1.23], [5.26, 0.24, 5.12], [2.91, 0.85, 3.43], [4.03, 8.24, 10.47], [2.43, 3.35, 6.25], [8.04, 10.77, 4.2], [8.5, 7.33, 8.36], [2.93, 8.05, 2.25], [8.22, 6.96, 3.18], [8.56, 5.78, 5.61], [0.99, 7.34, 9.89], [9.71, 9.56, 9.59], [1.55, 5.61, 1.38], [5.49, 6.5, 8.37], [5.19, 4.13, 1.85], [2.26, 3.2, 1.79], [6.83, 1.32, 10.28], [8.31, 7.59, 0.38], [8.11, 4.03, 2.26], [6.73, 3.4, 8.34], [5.74, 7.06, 1.88], [2.99, 9.31, 4.99]]}}, "density": {"method": "The volume that VASP's r²SCAN+rVV10 gave after the learned potential's quench.", "known_error": "It was 4% from the measured density (root mean square) in 45 oxide glasses and dense films.", "g_per_cm3": 4.23}, "thermal_conductivity": {"method": "Calculated by the harmonic theory of Allen and Feldman, in r²SCAN+rVV10 without spin, by our plane-wave PAW DFT code. That relaxed the cell's atoms again at its volume, to 0.003 eV/Å, and found its force constants by perturbation theory, at 500 eV and Γ. They were interpolated to 4×4×4 wavevectors, with the long-ranged forces of the Born charges. A mode's diffusivity sums its couplings to the others by the heat flux, and we gave that sum's delta function a Gaussian's standard deviation of 1.4 meV, which is four spacings of the lower half of the modes. The modes have Bose–Einstein statistics, and the structure is frozen at every temperature. Anharmonicity, the long free paths of sound waves, any electrons' heat and a film's interfaces are left out.", "known_error": "It usually reads low, and it failed its check on films. For about 55 bulk oxide glasses at room temperature, it gave a median 0.8 of the measured value, and 0.65 to 1.1 for eight in ten. About a quarter of those were measured as diffusivities, which we multiplied by our own heat capacities. For 19 oxide and nitride films the median was 0.8 too, but that range was 0.5 to 1.6, and it predicted the changes between one laboratory's films no better than assuming none. In–Zn and In–Ga–Zn oxides read 0.45 to 0.75, and no oxide of Hf or Zr could be checked. Other temperatures are nearly unchecked, and the cold values can be much lower still, as Si₃N₄'s was at 100 K.", "at_300_k_w_per_m_k": 0.671, "along_x_y_and_z_at_300_k_w_per_m_k": [0.68, 0.679, 0.654], "by_temperature_w_per_m_k": {"100 K": 0.32, "150 K": 0.45, "200 K": 0.546, "250 K": 0.617, "300 K": 0.671, "400 K": 0.745, "500 K": 0.79, "600 K": 0.819}}, "dielectric_response": {"method": "Perturbation theory in r²SCAN+rVV10 by our DFT code, on a shifted 2×2×2 mesh, with the ions' part from the harmonic modes at Γ. One soft mode can dominate that part in a cell.", "known_error": "These weren't themselves checked against measurements. In 356 oxide cells both constants were a median 2% above those of a method in VASP, whose static constant erred by about 25% against measured oxides. That one was 1.6 to 1.8 times too high for five of nine films with much La or Zr, and only 0.4 to 0.6 of the four highest measured constants, those of Nb₂O₅, SrTa₂O₆, LaLuO₃ and a bismuth borate.", "electronic_dielectric_constant": 3.38, "static_dielectric_constant": 11.9, "mean_born_charges_e": {"Al": 2.72, "La": 4.01, "N": -2.36, "O": -2.04, "Si": 3.24}}, "run_times": ["r²SCAN+rVV10 relaxation, perturbation theory with a field and Allen–Feldman sums in our DFT code (98 atoms): 463 s on 16 vCPUs (AMD EPYC)."]}